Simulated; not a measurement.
{"formula": "Hf4AlC2", "space_group": "Cmcm", "property": "relaxed structure and formation energy", "method": {"name": "r²SCAN", "program": "dft", "known_error": "On alloys and other crystals with few anions or none in our tests, it missed measured formation enthalpies by 0.05 eV per atom and volumes by 1.5% on average. Its competing phases and elements may have used any of our builds. Put on one zero, their energies agreed within 0.13 meV per atom in nine of ten, but about one magnetic run in fifty ended in another state."}, "notes": ["A learned potential took the relaxation's first steps, and DFT finished it. No distortion of lower symmetry was looked for, except any that an order of spins or orbitals brings, so the crystal may be unstable against one.", "The values with spin–orbit coupling rest on a further run, with no atom moved. All the others leave it out.", "The hull is built from a list of measured and predicted phases of these elements, in the same method. Most of those were relaxed by a learned potential and then loosely by DFT, which in a few left the potential's cell as it was.", "In our tests the cohesive energies of 22 transition metals missed by 0.4 eV per atom on average, and a compound carries its elements' errors in proportion.", "The states at the Fermi level are averaged over about 0.1 eV.", "A label such as Hf1 counts that element's sites, in the structure's order.", "The formation energy is relative to hcp Hf, fcc Al and graphite.", "Our list of phases has no other structure of this formula, so none was compared."], "values": {"formation_energy_eV_per_atom": -0.74, "energy_above_hull_meV_per_atom": 69, "cohesive_energy_eV_per_atom": 7.06, "band_gap_eV": 0.0, "states_at_fermi_level_per_eV_per_atom": 0.39, "unenhanced_sommerfeld_coefficient_mJ_per_K2_per_mol_of_atoms": 0.92, "density_g_per_cm3": 11.38, "volume_Å3_per_atom": 15.95, "magnetic_order": "none", "formation_energy_with_spin_orbit_eV_per_atom": -0.743, "band_gap_with_spin_orbit_eV": 0.0, "states_at_fermi_level_with_spin_orbit_per_eV_per_atom": 0.39, "dimensions_of_bonding": 3, "is_polar": false, "nearest_neighbours_Å": {"Hf–C": 2.26, "Hf–Al": 2.73}, "neighbours": {"Hf1": "4 C at 2.38 Å, 12 Hf at 3.19 to 3.52 Å and 2 Al at 3.19 Å", "Hf2": "2 C at 2.33 Å (150° apart), 2 Al at 2.73 Å and 10 Hf (4 at 3.13, 2 at 3.37 and 4 at 3.52 Å) [1 more Al at 3.47 Å]", "Hf3": "3 C (2 at 2.26 and 1 at 2.27 Å), 2 Al at 2.80 Å and 10 Hf at 3.02 to 3.41 Å", "Al": "8 Hf (2 at 2.73, 4 at 2.80 and 2 at 3.19 Å)", "C": "6 Hf at 2.26 to 2.38 Å [CHf₆ octahedron, angles 84 to 97°]"}, "shortest_distances_of_other_pairs_Å": {"Al–Al": 3.37}, "lowest_mixture_of_other_formulas": [{"formula": "Hf6C5", "space_group": "C2/m", "share_of_atoms": 0.449, "formation_energy_eV_per_atom": -1.04, "structure_is_from": "Alexandria"}, {"formula": "Hf3AlC", "space_group": "Cmcm", "share_of_atoms": 0.408, "formation_energy_eV_per_atom": -0.683, "structure_is_from": "Alexandria"}, {"formula": "Hf4Al3", "space_group": "P6/mmm", "share_of_atoms": 0.143, "formation_energy_eV_per_atom": -0.446, "structure_is_from": "the Materials Project"}], "energy_above_that_mixture_meV_per_atom": 69}, "structure": {"cell": {"a": 3.369, "b": 11.249, "c": 11.782}, "sites": [["Hf", "4a", 0, 0, 0], ["Hf", "4c", 0, 0.4181, 0.25], ["Hf", "8f", 0, 0.2607, 0.6057], ["Al", "4c", 0, 0.1095, 0.25], ["C", "8f", 0, 0.3641, 0.0595]], "relaxed_in": "r²SCAN", "before_relaxation": {"source": "a calculated one from the Alexandria database", "space_group": "Cmcm", "cell": {"a": 3.376, "b": 11.293, "c": 11.833}, "sites": [["Hf", "4a", 0, 0, 0], ["Hf", "4c", 0, 0.4177, 0.25], ["Hf", "8f", 0, 0.2604, 0.6052], ["Al", "4c", 0, 0.1093, 0.25], ["C", "8f", 0, 0.3645, 0.0596]]}}, "notes_on_the_results": {"notes": ["Through its 4 C, Hf1 shares edges with 4 Hf, and corners with 12 Hf (Hf–C–Hf 94 to 176°). Through its 2 C, Hf2 shares corners with 10 Hf (Hf–C–Hf 86 to 164°). Through its 3 C, Hf3 shares edges with 3 Hf, and corners with 9 Hf (Hf–C–Hf 86 to 176°). That count leaves out Al.", "No lower state came from starting with parallel spins."]}, "run_times": {"relaxation_and_ground_state": ["The learned potential PET-MAD, first guess at the structure, which DFT may not use (14 atoms): 12 s on 4 vCPUs (Intel Xeon).", "r²SCAN single point, 5 runs (14 atoms): from 12 s (225 k-points, light settings) to 40 s (450 k-points) on 4 vCPUs, summing to 2.5 min.", "r²SCAN relaxation, 2 runs (14 atoms): 33 s (192 k-points, 5 steps) and 51 s (450 k-points, 4 steps) on 4 vCPUs (AMD EPYC).", "r²SCAN single point with band energies (14 atoms, 192 k-points, bands at 206 k-points): 70 s on 4 vCPUs (Intel Xeon 6975P-C).", "r²SCAN single point with density of states (14 atoms, 96 k-points, 768-point k-mesh for the density of states): 45 s on 4 vCPUs (Intel Xeon Platinum 8488C).", "r²SCAN+SOC single point with density of states (14 atoms, 96 k-points, 768-point k-mesh for the density of states): 4 s on one H100 GPU.", "Together these used 24 vCPU-minutes and 4 s of an H100."]}}